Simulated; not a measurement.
{"material": "K on InAs(110)", "family": "semiconductors under one contact", "design": {"semiconductor": "InAs", "face": "(110)", "contact": "K"}, "name": "K on InAs(110)", "semiconductor": "InAs", "semiconductor_face": "(110)", "contact": "K", "contact_structure": "bcc", "contact_space_group": "Im-3m", "spin": "none, so any magnetic order is left out", "terminating_element": null, "segregated_element": null, "method": "Periodic cells of alternating semiconductor and contact, each with two interfaces and its own orientation of the contact, which takes the strain. The learned potential PET-MAD chose each cell's endings and arrangement. Our DFT code then relaxed all but the semiconductor's middle in r²SCAN (PAW, 480 eV). A barrier joins r²SCAN's Fermi level to the bulk's HSE06 band edges through the electrostatic potential in that middle, with spin–orbit coupling in the valence edge. It and the interface energy are means of the cell's two interfaces. The interface energy is against the bulk semiconductor and the strained contact, whose strain energy is the learned potential's, at the chemical potentials given, which are in the middle of any range that is left free, and against the pure element for any added atoms. That with no reservoir has each cell at the potentials that favour it least, of those that the two crystals allow. A relaxation has settled once its forces are under 0.12 eV/Å and the next step promises under 0.03 eV, or once they are under 0.35 eV/Å and two steps have gained under 0.03 eV.", "check_against_measurements": {"summary": "The calculated electron barriers were compared with 84 published values, for cleanly laid metals and a few silicides on 16 semiconductors, and their difference between two semiconductors under one contact was 0.42 eV off (root mean square), or 0.38 eV without two partly finished cases. Diamond, SiC, GaN and ZnO were then set aside, as their barriers had been 0.6 to 1.2 eV off in separate checks of changing the contact, and on the other eleven it was 0.30 eV off, against 0.58 eV for predicting none, with barriers that were 0.16 eV too low on average, and nearly 0.4 eV on ZnS, ZnTe and CdTe. The difference between two contacts on one III–V crystal was worse than predicting none, and so was that between two nitrides or other such compounds on Si or Ge. On Ge, counting a later comparison, six of the seven contacts that were calculated under 0.35 eV measure 0.49 to 0.60. The ordered alloys, InAs, GaSb, AlSb, AlP, BP, BAs, BeTe, CdSe, the polar faces of CdS, compound contacts on any of these but Si and Ge, hole barriers, interface energies and the effect of changing the face are unchecked.", "properties": {"electron barrier": {"bar": "missed, with an error in a change of 0.42 eV, against a bar of 0.40 and 1.50 for predicting no change, once two partly finished cases are counted", "least_change_taken_as_resolved": "0.45 eV"}}, "failed": {"a barrier's change between two contacts on one III–V crystal": "an error in a change of 0.22 eV, against a bar of 0.40 and 0.17 for predicting no change", "a barrier's change between two nitrides or other such compounds on Si or Ge": "an error in a change of 0.36 eV, against a bar of 0.40 and 0.26 for predicting no change"}}, "notes": ["arsenic's chemical potential is against its layers as r²SCAN relaxed them, which lie much further apart than in grey arsenic", "every interface is clean and at 0 K; the search lets the outer 3 to 4 Å of each crystal mix, which for a reactive metal can take up most or all of the contact, as that may be only 11 Å thick", "the search is short and can miss the lowest arrangement, and the barriers have no image lowering or band bending", "the k-mesh is shifted to leave out the zone's centre, so states at a band's very edge aren't sampled; a negative barrier means that the Fermi level lies in the band, and its size is rough", "VASP supplied the band edges' small steps from the k-mesh to the true extrema, and the spin–orbit shift"], "caution": "Some of these results are doubtful; see the notes after them.", "electron_barrier_eV": -0.77, "hole_barrier_eV": 1.02, "hse06_band_gap_eV": 0.25, "interface_energy_J_per_m2": -0.36, "interface_energy_with_no_reservoir_J_per_m2": -0.28, "values_are": "means over the cells", "cells_without_a_result": 0, "barrier_standard_error_eV": 0.14, "barrier_standard_error_is": "from the 0.14 eV by which such a contact's cells usually scatter", "chemical_potentials_against_the_elements_eV": {"In": -0.39, "As": -0.39, "K": 0.0}, "cells": [{"contact_face": "(110)", "contact_strains_percent": [-1.0, -1.0], "area_angstrom2": 79.1, "formula": "As37In35K17", "electron_barrier_eV": -0.77, "hole_barrier_eV": 1.02, "interface_energy_J_per_m2": -0.36, "rough_electron_barriers_at_the_semiconductors_upper_and_lower_faces_from_the_field_in_its_middle_eV": [-0.69, -0.85], "k_mesh": [4, 4, 1], "largest_force_eV_per_angstrom": 0.098, "relaxation_settled": true, "thickest_mixed_layer_angstrom": 3.6, "contact_atoms": 17, "contact_atoms_over_3.6_angstrom_from_the_semiconductors": 1, "structure_from_the_learned_potential": {"lattice_angstrom": [[4.319, 6.108, 0.0], [-8.638, 6.108, 0.0], [-2.596, -1.157, 37.357]], "species": ["As", "As", "In", "K", "K", "K", "K", "As", "As", "As", "In", "In", "In", "As", "In", "In", "As", "In", "As", "As", "As", "As", "In", "In", "In", "In", "As", "In", "As", "In", "As", "In", "As", "In", "As", "In", "As", "In", "As", "In", "As", "In", "As", "In", "As", "In", "As", "In", "As", "In", "As", "In", "As", "In", "As", "In", "As", "In", "As", "In", "As", "As", "In", "As", "In", "As", "In", "In", "In", "In", "As", "As", "As", "K", "In", "K", "K", "K", "K", "As", "As", "K", "K", "K", "K", "K", "K", "K", "K"], "cartesian_positions_angstrom": [[-4.321, 11.198, -16.773], [-3.851, 2.629, -15.736], [-0.559, 6.488, -15.009], [-0.695, 1.798, -14.923], [-2.147, 10.498, -14.239], [2.56, 4.475, -13.799], [-2.774, 4.403, -13.216], [-6.546, 7.73, -12.17], [-2.213, 7.882, -12.122], [-2.088, 1.601, -11.959], [-0.015, 6.229, -12.054], [-4.35, 6.703, -11.242], [0.031, 0.388, -11.18], [-0.022, 4.692, -9.834], [2.068, 3.094, -9.786], [-2.085, 9.106, -9.757], [-4.277, 4.581, -9.732], [-2.074, 3.037, -9.71], [-4.295, 10.578, -9.623], [-6.486, 7.656, -7.625], [-2.165, 1.534, -7.564], [-2.139, 7.633, -7.579], [0.008, 6.092, -7.556], [-4.317, 6.125, -7.515], [4.315, 6.128, -7.489], [-2.16, 9.162, -5.399], [-4.319, 4.581, -5.399], [-6.478, 9.162, -5.399], [-4.319, 10.689, -5.399], [-2.16, 3.054, -5.399], [0.0, 4.581, -5.399], [-4.319, 6.108, -3.239], [-2.16, 7.635, -3.239], [-8.638, 6.108, -3.239], [-6.478, 7.635, -3.239], [0.0, 6.108, -3.239], [-2.16, 1.527, -3.239], [-2.16, 9.162, -1.08], [-4.319, 4.581, -1.08], [-6.478, 9.162, -1.08], [-4.319, 10.689, -1.08], [-2.16, 3.054, -1.08], [0.0, 4.581, -1.08], [-4.319, 6.108, 1.08], [-2.16, 7.635, 1.08], [-8.638, 6.108, 1.08], [-6.478, 7.635, 1.08], [0.0, 6.108, 1.08], [-2.16, 1.527, 1.08], [-2.16, 9.162, 3.239], [-4.319, 4.581, 3.239], [-6.478, 9.162, 3.239], [-4.319, 10.689, 3.239], [-2.16, 3.054, 3.239], [0.0, 4.581, 3.239], [-4.319, 6.108, 5.399], [-2.16, 7.635, 5.399], [-8.638, 6.108, 5.399], [-6.478, 7.635, 5.399], [0.0, 6.108, 5.399], [-2.16, 1.527, 5.399], [-4.333, 10.634, 7.535], [-2.112, 3.041, 7.553], [-4.332, 4.56, 7.588], [2.103, 3.024, 7.587], [0.008, 4.607, 7.551], [-2.161, 9.088, 7.621], [-4.384, 6.668, 9.12], [4.111, 6.176, 9.562], [0.228, 5.943, 9.817], [-2.211, 1.781, 9.85], [-6.606, 7.742, 9.946], [-2.106, 7.66, 9.942], [-2.566, 4.618, 11.212], [2.441, 5.071, 11.68], [-2.198, 10.65, 11.337], [-0.074, 2.24, 12.527], [-4.611, 7.937, 12.684], [0.014, 7.607, 12.713], [2.534, 5.596, 14.237], [-4.38, 4.659, 13.915], [-2.632, 6.485, 15.818], [-7.2, 5.216, 15.443], [1.887, 4.104, 17.118], [-2.769, 2.374, 15.827], [-4.691, 7.865, 19.716], [-0.157, 0.782, 20.114], [-0.998, 5.262, 19.578], [-5.096, 3.561, 19.711]]}, "structure_relaxed_in_r2scan": {"lattice_angstrom": [[4.319, 6.108, 0.0], [-8.638, 6.108, 0.0], [-2.559, -1.078, 37.468]], "species": ["As", "As", "In", "K", "K", "K", "K", "As", "As", "As", "In", "In", "In", "As", "In", "In", "As", "In", "As", "As", "As", "As", "In", "In", "In", "In", "As", "In", "As", "In", "As", "In", "As", "In", "As", "In", "As", "In", "As", "In", "As", "In", "As", "In", "As", "In", "As", "In", "As", "In", "As", "In", "As", "In", "As", "In", "As", "In", "As", "In", "As", "As", "In", "As", "In", "As", "In", "In", "In", "In", "As", "As", "As", "K", "In", "K", "K", "K", "K", "As", "As", "K", "K", "K", "K", "K", "K", "K", "K"], "cartesian_positions_angstrom": [[-4.27, 11.235, -16.78], [-3.868, 2.57, -15.714], [-0.701, 6.43, -15.148], [-0.7, 1.882, -14.929], [-2.124, 10.458, -14.277], [2.567, 4.493, -13.887], [-2.806, 4.394, -13.226], [-6.548, 7.768, -12.127], [-2.205, 7.892, -12.108], [-2.091, 1.601, -11.94], [-0.004, 6.19, -12.201], [-4.337, 6.76, -11.207], [0.023, 0.396, -11.19], [-0.017, 4.725, -9.839], [2.06, 3.121, -9.791], [-2.075, 9.101, -9.776], [-4.264, 4.582, -9.729], [-2.044, 3.031, -9.72], [-4.285, 10.591, -9.602], [-6.48, 7.668, -7.609], [-2.167, 1.539, -7.543], [-2.135, 7.638, -7.562], [0.009, 6.08, -7.584], [-4.313, 6.12, -7.544], [4.315, 6.133, -7.511], [-2.16, 9.162, -5.399], [-4.319, 4.581, -5.399], [-6.478, 9.162, -5.399], [-4.319, 10.689, -5.399], [-2.16, 3.054, -5.399], [0.0, 4.581, -5.399], [-4.319, 6.108, -3.239], [-2.16, 7.635, -3.239], [-8.638, 6.108, -3.239], [-6.478, 7.635, -3.239], [0.0, 6.108, -3.239], [-2.16, 1.527, -3.239], [-2.16, 9.162, -1.08], [-4.319, 4.581, -1.08], [-6.478, 9.162, -1.08], [-4.319, 10.689, -1.08], [-2.16, 3.054, -1.08], [0.0, 4.581, -1.08], [-4.319, 6.108, 1.08], [-2.16, 7.635, 1.08], [-8.638, 6.108, 1.08], [-6.478, 7.635, 1.08], [0.0, 6.108, 1.08], [-2.16, 1.527, 1.08], [-2.16, 9.162, 3.239], [-4.319, 4.581, 3.239], [-6.478, 9.162, 3.239], [-4.319, 10.689, 3.239], [-2.16, 3.054, 3.239], [0.0, 4.581, 3.239], [-4.319, 6.108, 5.399], [-2.16, 7.635, 5.399], [-8.638, 6.108, 5.399], [-6.478, 7.635, 5.399], [0.0, 6.108, 5.399], [-2.16, 1.527, 5.399], [-4.34, 10.647, 7.521], [-2.114, 3.046, 7.56], [-4.33, 4.562, 7.562], [2.11, 3.021, 7.607], [0.015, 4.606, 7.533], [-2.166, 9.096, 7.635], [-4.387, 6.694, 9.086], [4.088, 6.167, 9.599], [0.253, 5.955, 9.805], [-2.214, 1.794, 9.826], [-6.62, 7.73, 9.936], [-2.089, 7.641, 9.904], [-2.555, 4.627, 11.21], [2.439, 5.039, 11.726], [-2.182, 10.627, 11.343], [-0.077, 2.248, 12.55], [-4.601, 7.915, 12.679], [0.009, 7.599, 12.737], [2.556, 5.597, 14.25], [-4.374, 4.653, 13.882], [-2.688, 6.448, 15.874], [-7.171, 5.198, 15.453], [1.902, 4.139, 17.178], [-2.767, 2.381, 15.829], [-4.682, 7.886, 19.779], [-0.192, 0.72, 20.075], [-0.965, 5.288, 19.653], [-5.145, 3.548, 19.745]]}}], "notes_on_the_results": {"notes": ["at electron barriers under 0.11 eV the Fermi level is inside r²SCAN's own conduction band, whose electrons may hold the barrier up", "in its cell the two crystals have mixed, so the interface isn't abrupt: the barrier there is that of the mixed layer found, and not of the contact's own crystal and face, and the interface energy includes the heat of that reaction, as far as this thin cell and short search let it go", "the search could add or remove atoms at the chemical potentials given, as if from a reservoir, and the interface energy includes what that gained; had the two crystals been their only source, with pure elements left over, the same cells would give −0.28 J/m², or less if those elements reacted in turn"]}, "run_times": ["structure search with the learned potential PET-MAD (89 atoms): 453 s on 16 vCPUs (AMD EPYC).", "r²SCAN relaxation in our DFT code (89 atoms): 167 s on 16 vCPUs (AMD EPYC).", "r²SCAN single point in our DFT code (89 atoms): 405 s on 16 vCPUs (AMD EPYC)."]}